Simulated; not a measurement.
{"formula": "NbPtSi", "space_group": "P-62m", "property": "plasma frequency and Fermi velocity", "method": {"name": "r²SCAN", "program": "The DFT code and BoltzTraP2 26.3.1", "known_error": "In our tests on 28 metals, its plasma frequencies missed the measured ones by 13% in the median and were mostly too high, most of all in the magnets Fe and FeSn, at 1.7 and 2.6 times the measured."}, "notes": ["BoltzTraP2 interpolated the bands from 126 irreducible k-points. The sums over the Fermi surface are at 300 K, without spin–orbit coupling. The plasma frequency is Drude's, unscreened. All electrons are taken to have one mean free path λ, which isn't calculated. Correlations that make electrons heavier are left out."], "values": {"plasma_frequency_eV": 2.6, "rms_fermi_velocity_1e5_m_per_s": 2.63, "resistivity_times_mean_free_path_1e-16_ohm_m2": 21.4, "lowest_plasma_frequency_eV": 2.5, "highest_plasma_frequency_eV": 2.79, "resistivity_times_mean_free_path_along_best_axis_1e-16_ohm_m2": 19.4, "resistivity_times_mean_free_path_along_worst_axis_1e-16_ohm_m2": 22.6}, "structure": {"cell": {"a": 6.4, "c": 3.864}, "sites": [["Nb", "3f", 0.4077, 0, 0], ["Pt", "3g", 0.7376, 0, 0.5], ["Si", "1a", 0, 0, 0], ["Si", "2d", "1/3", "2/3", 0.5]], "relaxed_in": "r²SCAN", "starting_structure": "a calculated one from the Open Quantum Materials Database"}, "ground_state": {"method": "r²SCAN", "program": "dft", "energy_above_hull_meV_per_atom": 50, "magnetic_order": "none"}, "notes_on_the_results": {"notes": ["The plasma frequency is 2.50 eV in the ab plane and 2.79 along c, with a root mean square of 2.60. On their own k-mesh, these sums have 0.57 states per eV and atom at the Fermi level.", "The resistivity times λ is 22.6 × 10⁻¹⁶ Ω m² in the ab plane and 19.4 along c, with a harmonic mean of 21.4.", "The remaining notes are on the crystal's structure and ground state.", "The crystal lies 50 meV per atom above another structure of this formula, a measured one (COD 1522281) in space group Pnma."]}, "run_times": {"this_property": ["r²SCAN single point with band energies, 2 runs (9 atoms, 360 k-points): 30 s (bands at 70 k-points) and 39 s (bands at 126 k-points) on 4 vCPUs (Intel Xeon).", "r²SCAN single point with band energies (9 atoms, 360 k-points, bands at 320 k-points): 24 s on 16 vCPUs (Intel Xeon).", "BoltzTraP2, band interpolation and Boltzmann transport, 2 runs (9 atoms, 5 bands): 4 s (70 irreducible k-points) and 4 s (126 irreducible k-points) on 4 vCPUs (AMD EPYC).", "Together these used 12 vCPU-minutes."]}}